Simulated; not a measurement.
{"subject": "Segregation of Zn to the coincidence interface of Rh(111) with N-terminated WC-type TaN(0001)", "series": ["Guests at the coincidence interface of Rh(111) with N-terminated WC-type TaN(0001), in which the guest changes", "Zn at the interfaces of Rh (fcc), in which the other material or the faces that meet changes"], "method": "Plane-wave PAW r²SCAN, at a cutoff of 510 eV, with no spin–orbit coupling, zero-point energy or entropy. The periodic cell has 187 sites and one guest for every 1.00 nm² of the interface, 10.7 Å from its images. Its size is fixed, and its second interface, whose atoms are held, is 12.8 Å away across the Rh. The learned potential PET-MAD proposed forms at the interface from 27 starts. r²SCAN relaxed 8 of those forms, mostly the likeliest to be lowest. The perfect crystal, in a cell of 108 sites, was searched likewise. The starts had the guest both on sites and in holes, and an atom that it replaces goes to the perfect crystal. A guest beside a vacancy wasn't tried, and a large one may lie lower there. Nor was it tried on the sites of the TaN or inside that, where it may lie lower. Relaxations ran to 0.015 eV/Å, looser than the program's default, on 4 k-points with a Gaussian smearing of 0.25 eV. Each energy is a single point on 25 k-points, at a smearing of 0.15 eV, with a search for lower electronic states, extrapolated to no smearing. In those the program solves a few k-points and interpolates to the rest, which isn't its default, and the search's trials take a coarser mesh. The other cells' meshes are about as dense. The other methods are such single points on r²SCAN's lowest structures, scaled to their own volume of Rh: PBEsol (480 eV, lengths × 0.9943) and RPBE (480 eV, lengths × 1.0142). Neighbours are an element's atoms up to 1.25 times as far as its nearest. A segregation energy is a form's energy less that of the guest's lowest form in the perfect crystal, so a negative one means that the interface binds it. Whether the guest would dissolve or precipitate isn't tested.", "known_errors": "In our tests on 6 cases at interfaces, twice the area moved the lowest segregation energy by 0.04 eV on average (8% of the mean size, and at most 0.11 eV), and the change in the work of separation by 0.07 eV on average (8% of the mean size, and at most 0.18 eV). Harder searches on other potentials found a form over 0.05 eV lower, in the bulk or at the interface, in none of 20 random cases, and on the faces in 4 of 20. None of those tests had a compound wire or SiO2. ", "lab_check": "Too few measurements could be compared to pass or fail our segregation energies at interfaces. Against the only one, a loosely measured enthalpy at Al's interface with Al₂O₃, r²SCAN bound the guest too weakly, by 57% of the measured size.", "clean_interface": {"method": "r²SCAN", "surface_cells_of_wire_and_partner": [16, 13], "angle_between_their_shortest_lattice_vectors_deg": 13.9, "wire_strain_percent": 0, "partner_principal_strains_percent": [1.5, 1.5], "wire_thickness_A": 12.8, "partner_thickness_A": 10.0, "wire_atoms_in_a_full_layer": 16, "wire_atoms_added_at_the_interface": 0, "wires_outer_layers": [{"atoms": 16, "spacing_from_the_partners_first_layer_A": 1.81}], "pairs_across_the_interface": {"Rh-N": {"shortest_A": 1.97, "within_2.56_A": {"pairs_per_nm2": 19.0, "mean_A": 2.11}}, "Rh-Ta": {"shortest_A": 2.96, "within_3.74_A": {"pairs_per_nm2": 33.0, "mean_A": 3.38}}}, "work_of_separation_J_m2": 2.57, "work_of_parting_one_layer_within_the_wire_J_m2": 4.37, "found_by": "learned potentials' searches over translations and the number of the wire's atoms, with the lowest forms relaxed in r²SCAN. The orientation and termination were chosen, and the interface was kept sharp."}, "in_the_perfect_crystal": [{"form": "in place of Rh", "r²SCAN": {"site_without_the_guest": {"neighbours": "12 Rh at a mean 2.69 Å", "Voronoi_volume_A3": 13.7}, "guest_to_neighbours_A": {"Rh": [2.69, 2.69, 2.69, 2.69, 2.69, 2.69, 2.69, 2.69, 2.69, 2.69, 2.69, 2.69]}, "guest_Voronoi_volume_A3": 13.7, "largest_move_of_the_host_A": 0.01, "guest_Bader_charge_e": 0.52}}], "at_the_interface": [{"form": "in place of Rh, 0.9 Å from the plane", "such_places_per_nm2": 3.0, "r²SCAN": {"site_without_the_guest": {"neighbours": "1 N at a mean 2.15 Å and 9 Rh at a mean 2.67 Å", "Voronoi_volume_A3": 13.0}, "guest_to_neighbours_A": {"N": [2.34, 2.73, 2.77], "Rh": [2.59, 2.59, 2.61, 2.64, 2.64, 2.65, 2.68, 2.74, 2.74]}, "guest_Voronoi_volume_A3": 13.1, "largest_move_of_the_host_A": 0.15, "guest_Bader_charge_e": 0.68, "segregation_energy_eV": -0.45}}, {"form": "in place of Rh, 0.9 Å from the plane", "such_places_per_nm2": 3.0, "r²SCAN": {"site_without_the_guest": {"neighbours": "2 N at a mean 2.38 Å and 9 Rh at a mean 2.70 Å", "Voronoi_volume_A3": 13.0}, "guest_to_neighbours_A": {"N": [2.28, 2.62, 2.69], "Rh": [2.58, 2.59, 2.64, 2.64, 2.65, 2.65, 2.72, 2.79, 2.83], "Ta": [3.07]}, "guest_Voronoi_volume_A3": 12.9, "largest_move_of_the_host_A": 0.14, "guest_Bader_charge_e": 0.69, "segregation_energy_eV": -0.27}}, {"form": "in place of Rh, 0.8 Å from the plane", "such_places_per_nm2": 3.0, "r²SCAN": {"site_without_the_guest": {"neighbours": "2 N at a mean 2.23 Å, 9 Rh at a mean 2.71 Å and 2 Ta at a mean 3.34 Å", "Voronoi_volume_A3": 12.9}, "guest_to_neighbours_A": {"N": [2.33, 2.44], "Rh": [2.51, 2.54, 2.62, 2.65, 2.67, 2.69, 2.73, 2.75, 2.83], "Ta": [3.19, 3.76, 3.84]}, "guest_Voronoi_volume_A3": 13.0, "largest_move_of_the_host_A": 0.14, "guest_Bader_charge_e": 0.69, "segregation_energy_eV": -0.26}}, {"form": "in place of Rh, 3.1 Å from the plane", "such_places_per_nm2": 1.0, "r²SCAN": {"site_without_the_guest": {"neighbours": "12 Rh at a mean 2.69 Å", "Voronoi_volume_A3": 13.7}, "guest_to_neighbours_A": {"Rh": [2.67, 2.67, 2.67, 2.67, 2.67, 2.67, 2.7, 2.7, 2.7, 2.72, 2.72, 2.72]}, "guest_Voronoi_volume_A3": 13.8, "largest_move_of_the_host_A": 0.02, "guest_Bader_charge_e": 0.53, "segregation_energy_eV": -0.25}}, {"form": "in place of Rh, 3.1 Å from the plane", "such_places_per_nm2": 3.0, "r²SCAN": {"site_without_the_guest": {"neighbours": "12 Rh at a mean 2.69 Å", "Voronoi_volume_A3": 13.7}, "guest_to_neighbours_A": {"Rh": [2.57, 2.67, 2.67, 2.69, 2.69, 2.7, 2.7, 2.7, 2.72, 2.73, 2.73, 2.75]}, "guest_Voronoi_volume_A3": 13.8, "largest_move_of_the_host_A": 0.04, "guest_Bader_charge_e": 0.52, "segregation_energy_eV": -0.14}}, {"form": "in place of Rh, 3.1 Å from the plane", "such_places_per_nm2": 3.0, "r²SCAN": {"site_without_the_guest": {"neighbours": "12 Rh at a mean 2.70 Å", "Voronoi_volume_A3": 13.8}, "guest_to_neighbours_A": {"Rh": [2.61, 2.67, 2.68, 2.68, 2.69, 2.7, 2.7, 2.72, 2.73, 2.73, 2.75, 2.77]}, "guest_Voronoi_volume_A3": 13.9, "largest_move_of_the_host_A": 0.03, "guest_Bader_charge_e": 0.51, "segregation_energy_eV": -0.13}}, {"form": "in place of Rh, 3.1 Å from the plane (the roomiest site)", "such_places_per_nm2": 3.0, "r²SCAN": {"site_without_the_guest": {"neighbours": "12 Rh at a mean 2.69 Å", "Voronoi_volume_A3": 13.8}, "guest_to_neighbours_A": {"Rh": [2.65, 2.67, 2.67, 2.68, 2.68, 2.69, 2.7, 2.71, 2.71, 2.71, 2.72, 2.72]}, "guest_Voronoi_volume_A3": 13.8, "largest_move_of_the_host_A": 0.07, "guest_Bader_charge_e": 0.52, "segregation_energy_eV": -0.1}}, {"form": "in place of Rh, 1.0 Å from the plane (the tightest site)", "such_places_per_nm2": 1.0, "r²SCAN": {"site_without_the_guest": {"neighbours": "1 N at a mean 1.97 Å and 9 Rh at a mean 2.67 Å", "Voronoi_volume_A3": 12.7}, "guest_to_neighbours_A": {"N": [1.96], "Rh": [2.66, 2.66, 2.66, 2.66, 2.66, 2.66, 2.73, 2.73, 2.73]}, "guest_Voronoi_volume_A3": 12.9, "largest_move_of_the_host_A": 0.03, "guest_Bader_charge_e": 0.66, "segregation_energy_eV": 0.16}}], "lowest_form": {"segregation_energy_eV": {"r²SCAN": -0.45, "PBEsol": -0.48, "RPBE": -0.46}, "agreement": "The methods agree on the sign. In r²SCAN, PBEsol and RPBE the interface binds the guest. They span 0.03 eV, or 6% of the largest."}, "cohesion": {"method": "The cell is parted between its two materials by 13 Å of vacuum, with a dipole correction, and relaxed. The change in the work of separation is the guest's energy on the faces less that in its lowest form at the interface (Rice and Wang's measure), so a positive one strengthens it and a negative one embrittles it. This is ideal brittle parting, with no plasticity, and it matters only as far as the guest gathers there. r²SCAN relaxed 3 of the potential's forms on the faces. The two materials stay joined at the cell's second interface.", "lab_check": "This sort missed its lab check, of the sign of a guest's effect on adhesion. With the guest in the lowest form that counted on either face, r²SCAN (in some cases r²SCAN+rVV10) had the right sign in 12 of 13 cases where it lowers a measured adhesion, and in 6 of 11 where it raises one (3 of 11 before we found values on oxides' faces unsound, and stopped counting them). With the guest kept on the wire's face those were 9 of 13 and 9 of 11. Most of the measurements are loose, and a bare face can be far more reactive than a real one.", "doubts": ["Some of these results are doubtful; see the notes after them."], "with_the_guest_on_the_face_of_the_wire": {"form": "in place of Rh, in the outermost plane of the face of Rh", "r²SCAN": {"site_without_the_guest": {"neighbours": "9 Rh at a mean 2.68 Å"}, "guest_to_neighbours_A": {"Rh": [2.71, 2.71, 2.71, 2.71, 2.71, 2.71, 2.75, 2.75, 2.75]}, "largest_move_of_the_host_A": 0.02, "guest_Bader_charge_e": 0.4, "change_in_work_function_eV": -0.04, "segregation_energy_eV": -0.58}, "change_in_work_of_separation_eV_per_guest": {"r²SCAN": -0.13, "PBEsol": -0.19, "RPBE": -0.12}, "at_this_coverage": {"r²SCAN": {"J_m2": -0.02, "percent_of_the_clean_work": -0.8}}, "agreement": "The methods agree on the sign. In r²SCAN, PBEsol and RPBE it lowers the work of separation of the interface. They span 0.07 eV, or 37% of the largest."}, "with_the_guest_on_the_face_of_the_other_material": {"form": "added, 1.3 Å beyond the outermost plane of the face of TaN", "r²SCAN": {"guest_to_neighbours_A": {"N": [2.01, 2.01, 2.01]}, "largest_move_of_the_host_A": 0.13, "guest_Bader_charge_e": 1.12, "change_in_work_function_eV": -0.98, "segregation_energy_eV": 0.43}, "change_in_work_of_separation_eV_per_guest": {"r²SCAN": 0.88, "PBEsol": 0.82, "RPBE": 1.02}, "at_this_coverage": {"r²SCAN": {"J_m2": 0.14, "percent_of_the_clean_work": 5.5}}, "agreement": "The methods agree on the sign. In r²SCAN, PBEsol and RPBE it raises the work of this parting, which isn't the easiest. They span 0.20 eV, or 20% of the largest."}, "notes_on_the_results": {"doubts": ["In r²SCAN, on the faces, the cell without the guest is magnetic, which may be an artefact.", "So its faces are metastable, and the value of a guest that disturbs them is unsure by up to about 0.6 eV."]}}, "structure": {"about": "The lowest form at the interface, relaxed in r²SCAN, in Å, from the guest outwards. The interface is normal to z.", "cell": [[10.749, 0.0, 0.0], [-5.375, 9.309, 0.0], [-5.375, 3.103, 22.718]], "atoms": "Zn 0.00 0.00 0.00; N 0.35 -1.31 1.90; Rh 1.17 -2.30 0.25; Rh -0.04 -1.57 -2.07; Rh 1.35 0.77 -2.10; Rh -1.36 0.82 -2.11; Rh 1.36 2.27 0.09; Rh -2.65 0.14 0.09; Rh -1.28 2.35 0.19; N -1.80 0.84 1.88; Rh -1.51 -2.29 0.09; Rh 2.74 -0.04 0.10; N 1.15 1.58 1.96; Ta -1.35 -0.83 3.07; Ta 1.53 -0.11 3.11; Rh 2.65 -1.56 -2.05; Rh 0.00 3.11 -2.06; Ta -0.54 2.04 3.09; Rh -2.74 -1.50 -2.07; N 3.18 -0.54 1.97; N -2.58 -2.08 1.89; N -0.93 3.70 1.86; Ta 0.73 -2.96 3.10; Rh 1.32 -0.77 -4.26; Rh -0.03 1.56 -4.27; Rh -1.36 -0.77 -4.27; Rh 1.30 -3.86 -2.05; N 2.38 -3.45 1.88; Rh 4.01 0.79 -2.09; Rh 2.66 3.11 -2.10; Rh -1.40 -3.86 -2.09; Rh -0.12 -4.61 0.08; Rh -2.69 3.14 -2.06; Rh -4.04 0.83 -2.09; Rh 4.01 2.34 0.05; Rh -0.04 4.64 0.15; Rh 4.04 -2.31 0.15; Rh -4.08 -2.23 0.21; N -0.48 -4.21 1.99; Rh -4.04 2.44 0.08; N 0.30 -1.29 4.59; Ta 2.36 2.77 3.11; Ta -3.40 1.30 3.10; N -1.77 0.84 4.58; N 1.11 1.58 4.59; N -4.70 0.13 1.98; N 2.01 4.43 1.97; N -3.86 2.95 1.97; Ta 3.62 -2.26 3.09; Rh 2.62 -4.57 0.17; Ta -2.16 -3.68 3.11; Rh -0.01 -3.10 -4.28; Rh 2.67 1.57 -4.29; Rh -2.71 1.56 -4.29; Rh 2.60 4.65 0.09; Rh -5.34 0.10 0.10; Ta 4.43 0.59 3.12; Ta -4.23 -1.56 3.10; N 3.20 -0.59 4.60; N -2.58 -2.02 4.58; Ta -2.58 4.18 3.08; Ta 0.31 4.91 3.08; Rh 2.67 -3.10 -4.24; Rh 4.00 -0.78 -4.26; Rh -1.36 3.89 -4.25; Rh 5.34 -1.52 -2.05; Rh 1.32 3.89 -4.26; Rh -2.71 -3.09 -4.27; Rh -4.06 -0.78 -4.26; Rh 4.00 -3.86 -2.06; N -0.94 3.72 4.57; Ta 1.54 -0.10 5.99; Ta -1.35 -0.82 5.99; N 2.38 -3.44 4.58; N 5.28 -2.73 1.86; Ta -0.53 2.05 5.99; Rh -0.01 0.00 -6.45; N -4.65 0.11 4.60; Rh -5.40 3.13 -2.10; N 1.95 4.44 4.59; N -3.82 3.00 4.59; Ta 0.72 -2.96 6.00; Rh -1.36 -2.34 -6.45; Rh 1.34 -2.33 -6.46; Rh -2.71 -0.01 -6.45; Rh 1.33 2.33 -6.47; Rh 2.68 -0.01 -6.47; Rh -1.36 2.33 -6.46; Ta 2.37 2.77 5.99; Ta -3.41 1.32 5.99; Rh -4.04 3.88 -4.26; Rh -5.40 1.55 -4.28; Ta -5.47 3.47 3.12; Ta 3.61 -2.25 6.00; Ta -2.17 -3.68 6.00; N -6.72 2.29 2.01; N 5.27 -2.74 4.57; Rh 5.35 -3.10 -4.24; Ta -4.24 -1.54 5.99; N 0.30 -1.28 7.41; N 1.11 1.59 7.39; N -1.77 0.85 7.41; Ta 0.30 4.91 5.99; Ta -2.59 4.20 5.99; Rh 4.01 2.32 -6.47; Rh 4.02 -2.33 -6.47; Rh -0.02 -4.66 -6.46; Rh 6.67 -3.85 -2.06; Rh -4.05 2.33 -6.46; N 3.19 -0.58 7.40; N -2.58 -2.01 7.41; N -0.94 3.73 7.42; Rh 5.35 -0.01 -6.46; Rh 2.67 -4.65 -6.47; N -6.73 2.28 4.61; N 2.38 -3.43 7.42; Ta -6.31 0.61 6.00; N -4.66 0.12 7.39; Rh -0.01 -1.55 -8.63; Rh -1.38 0.75 -8.63; Rh 1.31 0.79 -8.64; Ta -5.48 3.48 6.00; N -3.82 3.00 7.40; Rh -6.73 3.89 -4.28; Ta 1.52 -0.08 8.88; Ta -1.35 -0.81 8.92; N -5.88 5.16 4.60; Ta -0.54 2.06 8.89; Rh -2.69 -1.58 -8.63; Rh 2.68 -1.54 -8.65; Rh -0.04 3.10 -8.66; Ta 0.72 -2.94 8.89; N 5.27 -2.73 7.42; Rh -1.32 -3.90 -8.64; Rh -2.72 3.08 -8.65; Rh -4.07 0.73 -8.64; Rh 1.35 -3.88 -8.66; Rh 4.00 0.75 -8.68; Rh 6.69 -2.34 -6.46; Rh 2.67 3.11 -8.68; Rh 5.35 -4.66 -6.47; Ta -3.42 1.32 8.88; Ta 3.60 -2.25 8.91; Ta -4.24 -1.54 8.89; Ta -2.58 4.20 8.91; Ta 0.30 4.93 8.91; N 0.34 -1.25 10.11; N 1.14 1.63 10.01; N -6.73 2.29 7.38; Rh 4.02 -3.90 -8.64; N -1.81 0.88 10.11; Rh 5.36 -1.59 -8.66; N 3.16 -0.53 10.02; N -2.58 -2.05 10.11; Rh -5.37 3.08 -8.67; N -5.88 5.16 7.39; N -0.93 3.70 10.12; Rh -1.35 -0.81 -10.77; Ta -6.33 0.61 8.88; Rh 1.34 -0.70 -10.82; Rh -0.11 1.56 -10.82; Ta -5.47 3.48 8.88; N -4.71 0.13 10.01; N -3.85 2.96 10.02; Rh 0.08 -3.07 -10.82; Rh -2.79 1.47 -10.82; Rh 2.65 1.59 -10.87; Rh 8.04 -4.66 -6.47; Rh 2.74 -3.03 -10.82; Rh 6.72 -3.91 -8.65; Rh 4.06 -0.80 -10.94; N 5.28 -2.70 10.12; N -3.03 5.88 10.12; Rh 5.32 1.46 -10.87; N -6.73 2.30 9.98; Rh 1.32 -5.43 -10.94; N -8.80 4.45 7.39; Ta -8.39 2.79 8.88; Rh 5.43 -3.24 -10.82; N -5.86 5.12 10.01; Rh 3.90 -5.46 -10.82; Rh 6.72 -0.91 -10.82; Ta -7.53 5.65 8.88; Rh 8.14 -3.19 -10.82; Rh 6.70 -5.49 -10.94; N -8.74 4.45 10.02; Rh 9.47 -5.47 -10.87"}, "run_times": ["relaxations with the learned potential PET-MAD, which propose the guest's sites, 3 runs (108 to 187 atoms): 60 to 309 s each on 16 vCPUs (AMD EPYC, Intel Xeon).", "r²SCAN relaxation, 3 runs (108 to 109 atoms): 135 to 390 s each on 8 vCPUs (AMD EPYC, Intel Xeon).", "r²SCAN single point, with a search for lower electronic states, in the DFT code, 3 runs (108 to 187 atoms): 35 to 323 s each on one H200.", "r²SCAN single point, with a search for lower electronic states, in the DFT code, 7 runs (108 to 187 atoms): 315 to 4,110 s each on 16 vCPUs (AMD EPYC, AMD EPYC 9755, Intel Xeon, Intel Xeon 6975P-C).", "PBEsol stresses of the perfect crystal, for its lattice, in the DFT code (1 atoms): 6 s on 16 vCPUs (AMD EPYC).", "PBEsol single point, with a search for lower electronic states, in the DFT code (108 atoms): 144 s on 16 vCPUs (AMD EPYC).", "PBEsol single point, with a search for lower electronic states, in the DFT code, 4 runs (108 to 188 atoms): 25 to 81 s each on one H100.", "RPBE stresses of the perfect crystal, for its lattice, in the DFT code (1 atoms): 5 s on 16 vCPUs (AMD EPYC).", "RPBE single point, with a search for lower electronic states, in the DFT code (108 atoms): 782 s on 16 vCPUs (Intel Xeon).", "RPBE single point, with a search for lower electronic states, in the DFT code, 3 runs (108 to 187 atoms): 24 to 98 s each on one H200.", "r²SCAN relaxation, 10 runs (187 atoms): 288 to 670 s each on 16 vCPUs (AMD EPYC, AMD EPYC 9755, Intel Xeon).", "r²SCAN single point, with a search for lower electronic states, in the DFT code, in which at least one calculation stopped for want of memory, 3 runs (187 atoms): 119 to 3,490 s each on 16 vCPUs (AMD EPYC, AMD EPYC 9755).", "r²SCAN single point, with a search for lower electronic states, in the DFT code, 4 runs (187 to 188 atoms): 191 to 280 s each on one H100.", "PBEsol single point, with a search for lower electronic states, in the DFT code, 2 runs (187 atoms): 56 to 89 s each on one H200.", "RPBE single point, with a search for lower electronic states, in the DFT code, 3 runs (187 to 188 atoms): 60 to 89 s each on one H100.", "r²SCAN relaxation (187 atoms): 23 s on one H200.", "r²SCAN relaxation, 4 runs (187 to 188 atoms): 19 to 36 s each on one H100."]}